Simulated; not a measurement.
{"formula": "Sr2BiScO6", "space_group": "P2_1/c", "property": "point defect", "of": {"defect": "O vacancy", "site": ["O", "4e", 0.2512, 0.7135, 0.0391]}, "method": {"name": "r²SCAN supercell at one k-point, searched from several starting structures in PBEsol, corrected for its size, and set against HSE06's band edges", "program": "VASP 6.6.1, with our DFT code for the band edges and the permittivity, and pydefect 0.10.1 for the correction", "known_error": "Seven anion vacancies' levels were 0.6 eV from measured ones on average; formation energies were 0.5 eV off for Schottky and Frenkel pairs, nearly all in halides, and a like calculation of neutral oxygen vacancies was 0.8 eV off."}, "notes": ["The remaining notes are on the crystal's structure and ground state.", "The gap in r²SCAN is typically 20 to 30% too narrow, by our tests."], "caution": "Some of these results are doubtful; see the notes after them.", "structure": {"cell": {"a": 5.784, "b": 5.827, "c": 10.031, "beta": 125.2}, "sites": [["Sr", "4e", 0.2572, 0.0334, 0.7501], ["Bi", "2a", 0, 0, 0], ["Sc", "2d", 0.5, 0, 0.5], ["O", "4e", 0.1758, 0.0187, 0.2499], ["O", "4e", 0.2512, 0.7135, 0.0391], ["O", "4e", 0.3257, 0.2134, 0.0391]], "relaxed_in": "r²SCAN", "starting_structure": "a calculated one from the Alexandria database"}, "values": {"host_band_gap_eV": 3.71, "stable_charges": [2, 1, 0], "further_charges_may_be_stable": true, "transition_levels": [{"charges": "+2/+1", "above_valence_band_eV": 1.92, "below_conduction_band_eV": 1.79}, {"charges": "+1/0", "above_valence_band_eV": 1.97, "below_conduction_band_eV": 1.74}], "formation_energy_with_fermi_level_at_valence_band_top_eV": {"+2": -2.58, "+1": -0.67, "0": 1.3}, "formation_energy_with_fermi_level_in_mid_gap_eV": 1.12, "growth_for_these_energies": {"favours_the_defect": "most", "chemical_potentials_from_elements_at_0_K_eV": {"O": -1.44}, "in_equilibrium_with": ["solid SrSc₂O₄ from the Materials Project", "solid SrO from the Materials Project", "solid Sr₂Bi₂O₅ from the Materials Project"]}, "opposite_growth": {"chemical_potentials_from_elements_at_0_K_eV": {"O": -1.1}, "in_equilibrium_with": ["O₂ gas at 1000 K and 1 bar"], "adds_to_formation_energy_eV": 0.34}, "unpaired_electrons": {"+2": 0, "+1": 1, "0": 0}, "capture_of_a_carrier": {"charge_before": 1, "captures": "hole", "zero_phonon_line_eV": 1.92, "relaxation_energy_eV": 0.99, "mean_phonon_energy_meV": 49, "huang_rhys_factor": 20.2, "classical_barrier_to_nonradiative_capture_eV": 0.22, "emission_peak_if_radiative_eV": 0.92, "emission_width_at_300_K_eV": 0.6}}, "ground_state": {"method": "r²SCAN", "program": "our DFT code", "energy_above_hull_meV_per_atom": 0, "magnetic_order": "none"}, "notes_on_the_results": {"notes": ["Charges from +2 to 0 were calculated, in a supercell of 80 atoms whose images lie 11.6 Å apart. There, at one mean-value k-point, away from Γ, VASP relaxed eight defect structures with PBEsol, and then, with r²SCAN, the best at each charge that the defect held. A relaxation stops, often at its first step in the second functional, once it is predicted to gain under 4 meV more in the first or 8 meV in the second, and that gain is counted. One that runs out of steps may have up to 50 meV left. The size correction (after Kumagai and Oba) uses a static permittivity of 19 to 22 by axis. Of three sites it is on the one that is lowest at a charge of +2, by 0.02 and 0.05 eV in PBEsol. Its other charges were started only there, and on another site its levels may differ.", "Aligned by the mean electrostatic potential, HSE06's valence-band top lies 0.75 eV below r²SCAN's, and its conduction-band bottom 0.35 eV above r²SCAN's, whose gap is 2.60 eV with the supercell's settings. These values leave out spin–orbit coupling, which widens the ground state's gap by 0.04 eV. Unless it is said below, a deep level stays put while those edges move, so its depth changes by that edge's shift.", "At a charge of +2, its nearest Bi (at first 2.10 Å away) moves about 0.2 Å outwards, its nearest Sc (at first 2.10 Å away) moves about 0.2 Å outwards, and its nearest Sr (at first 2.54 Å away) moves about 0.15 Å outwards. At a charge of +1, with one unpaired electron and 86% of the atoms' spin on four O and one Bi, its nearest Bi (at first 2.10 Å away) moves by under 0.05 Å on average, its nearest Sc (at first 2.10 Å away) moves about 0.2 Å outwards, and its nearest Sr (at first 2.54 Å away) moves about 0.15 Å outwards. At a charge of 0, its nearest Bi (at first 2.10 Å away) moves about 0.2 Å inwards, its nearest Sc (at first 2.10 Å away) moves about 0.15 Å outwards, and its nearest Sr (at first 2.54 Å away) moves about 0.15 Å outwards.", "At a charge of +1 the defect can capture a hole from the valence-band top, which frees 1.92 eV. The atoms then move, by 3.4 amu^½ Å in mass-weighted distance, and give 0.99 eV to phonons, so the emission peaks at 0.92 eV. Of that relaxation, 0.27 eV is the correction for the cell's size, mostly for the ions' polarisation beyond it. The motion and its forces are only those within the cell. By the forces that set off that motion, the phonons' mean energy is 49 meV, and so the Huang–Rhys factor is 20. That makes the band 0.52 eV wide at half its height in the cold, and 0.60 eV at 300 K. The two states' parabolas cross 0.22 eV up, which is the classical barrier to capture without light. Any error in HSE06's gap passes into these energies. Stiff modes rule the phonons' mean energy, so the Huang–Rhys factor is a lower bound. The hole is taken from its band's edge, though by this method it first traps itself in this crystal, by 0.48 eV, which would lower the zero-phonon line by as much. In our tests in GaN, this method's emission peaks were 0.15 to 0.9 eV too low.", "No run was made at a negative charge, since the search stops where PBEsol shows no level of the defect's own for more electrons, so such a state isn't ruled out.", "O₂ is taken as no richer than at 1000 K and 1 bar, and all else is at 0 K. With the Fermi level less than 1.29 eV above the valence-band top its energy is below zero, so it would form until it had pushed the Fermi level back.", "The charge +1 is stable by only 0.03 eV, which is within this method's error, so it may not be stable at all. In such a compound of Bi, HSE06's gap may be too wide as well as too narrow, and the levels' depths err with it. The edges' error also passes into the formation energies of charged states, and of those with a shallow or localised carrier."]}, "run_times": {"this_property": ["Our DFT code, r²SCAN single point (20 atoms, 36 k-points): 10 s on 4 vCPUs (Intel Xeon).", "Our DFT code, HSE06 single point with band energies (20 atoms, 36 k-points, bands at 5 k-points): 91 s on 16 vCPUs (Intel Xeon).", "Our DFT code, r²SCAN single point with band energies (20 atoms, 64 k-points, bands at 4 k-points): 52 s on 4 vCPUs (Intel Xeon).", "Our DFT code, r²SCAN DFPT Γ-point phonons, permittivity and Born charges with their ground state (20 atoms, 60 k-points, 144-point k-mesh for the field's response in a reduced basis): 12 min on 16 vCPUs (Intel Xeon).", "pydefect, finite-size charge corrections, 10 runs: 2 to 3 s each on 4 vCPUs (AMD EPYC), summing to 23 s.", "Its runs, timed or not, include those on the perfect crystal, and any on an element, but not those behind its hull of competing phases."]}}